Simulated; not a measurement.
{"formula": "Na2AgBr3", "space_group": "Immm", "property": "spin–orbit splittings at the band edges", "method": {"name": "r²SCAN with spin–orbit coupling", "program": "dft", "known_error": "In our tests on 11 semiconductors with no atom heavier than tellurium, r²SCAN's split-off energies were typically 5% under the measured ones (in Carrier and Wei, arXiv:cond-mat/0403409), while its gaps are usually too narrow, and its spin splittings have had only one test against measurement (Sakano et al., arXiv:1205.3005)."}, "notes": ["The bands, and so the gap, were made self-consistent with spin–orbit coupling, with no atom moved.", "The crystal has an inversion, which with time reversal keeps every level twofold, so no band's spins are split.", "Coordinates of k are in the reciprocal axes of the conventional cell.", "The remaining notes are on the crystal's structure and ground state.", "r²SCAN+rVV10 puts Cu's and Ag's filled d levels too high, so such a compound's gap is typically 1 to 2 eV too narrow, and can close."], "values": {"r²SCAN_gap_without_the_coupling_eV": 2.8, "r²SCAN_gap_with_the_coupling_eV": 2.79, "valence_top_at": "near k = (0.21, 0.5, 0.5)", "conduction_bottom_at": "Γ", "valence_spin_splitting_meV": 0, "valence_spin_splitting_coefficient_α_eV_Å": 0, "conduction_spin_splitting_meV": 0, "conduction_spin_splitting_coefficient_α_eV_Å": 0}, "structure": {"cell": {"a": 4.144, "b": 5.838, "c": 12.333}, "sites": [["Na", "4i", 0, 0, 0.3339], ["Ag", "2a", 0, 0, 0], ["Br", "2d", 0.5, 0, 0.5], ["Br", "4j", 0.5, 0, 0.1632]], "relaxed_in": "r²SCAN+rVV10", "starting_structure": "a calculated one from the Alexandria database"}, "ground_state": {"method": "r²SCAN+rVV10", "program": "dft", "energy_above_hull_meV_per_atom": 10, "magnetic_order": "none"}, "notes_on_the_results": {"notes": ["Without the coupling, neither edge is a threefold level that lies clear of the other bands, so no split-off energy is given."]}, "run_times": {"this_property": ["r²SCAN single point, 2 runs (6 atoms): 6 s (64 k-points) and 13 s (243 k-points) on 4 vCPUs (Intel Xeon).", "r²SCAN single point with band energies, 3 runs (6 atoms, 64 k-points): from 7 s (bands at 17 k-points) to 13 s (bands at 92 k-points) on 4 vCPUs (Intel Xeon), summing to 31 s.", "r²SCAN+SOC single point with band energies (6 atoms, 64 k-points, with a search for the band edges over many further k-points): 11 s on 16 vCPUs (Intel Xeon).", "Together these used 6.3 vCPU-minutes."]}}